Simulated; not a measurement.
{"material": "amorphous Fe₇₆Si₁₃B₉Nb₂", "nominal_atomic_percent": {"B": 9.0, "Fe": 76.0, "Nb": 2.0, "Si": 13.0}, "how_its_cells_were_made": "The learned potential PET-OMat-S 1.0 cooled 4 melts of about 100 atoms (starting temperature 2500 to 2700 K) at 69 to 230 K/ps, with its pressure corrected to DFT's, to 45% of their starting temperature, and then to 300 K in a few ps. VASP, in r²SCAN at one k-point, with collinear spin from a ferromagnetic start, then relaxed each glass's atoms and volume at 0 K. So fast a quench leaves more disorder than a real glass has, and the composition may really crystallise or unmix.", "cell": "Number 1 of 4. One cell's values scatter about the glass's.", "atoms_in_the_cell": {"B": 8, "Fe": 74, "Nb": 2, "Si": 13}, "structure": {"method": "A learned potential's quench, relaxed in r²SCAN by VASP.", "cubic_cell_side_angstrom": 10.37, "positions_angstrom": {"B": [[9.75, 1.71, 1.39], [6.39, 5.18, 5.82], [7.18, 2.32, 3.89], [3.71, 2.8, 4.66], [9.39, 5.82, 7.6], [3.64, 8.89, 5.98], [6.21, 1.81, 10.27], [3.32, 6.09, 7.36]], "Fe": [[4.78, 0.42, 9.76], [9.75, 4.79, 3.02], [9.77, 8.55, 4.89], [6.85, 4.69, 9.09], [6.4, 0.63, 4.4], [1.75, 9.95, 9.46], [10.1, 1.15, 9.59], [9.4, 5.98, 5.46], [6.79, 5.4, 2.53], [5.8, 9.03, 0.9], [8.78, 6.65, 9.4], [4.85, 10.18, 2.75], [0.39, 2.34, 3.16], [7.17, 0.1, 9.53], [9.8, 8.74, 2.42], [5.08, 4.93, 4.27], [4.99, 6.72, 8.54], [0.61, 4.55, 6.94], [7.72, 9.5, 5.75], [5.93, 0.75, 6.99], [2.93, 8.08, 7.72], [4.21, 2.23, 1.06], [0.73, 6.92, 3.38], [9.8, 2.37, 7.37], [8.5, 10.35, 1.12], [3.16, 4.61, 5.79], [7.84, 7.79, 1.09], [8.07, 4.24, 6.74], [4.59, 6.87, 5.83], [0.61, 5.48, 9.68], [2.86, 1.84, 9.31], [2.68, 3.68, 2.92], [10.36, 3.71, 0.92], [0.43, 9.5, 7.4], [1.64, 1.98, 1.0], [10.07, 0.76, 5.65], [9.15, 4.1, 8.92], [1.17, 4.73, 4.53], [8.27, 3.03, 2.37], [7.02, 7.04, 5.0], [7.3, 9.05, 3.15], [1.67, 2.37, 5.25], [7.17, 6.42, 7.35], [7.93, 1.8, 5.81], [5.59, 8.72, 7.33], [9.96, 6.64, 1.19], [5.73, 2.95, 5.65], [5.11, 2.56, 8.64], [1.43, 8.1, 0.7], [4.14, 0.73, 5.09], [5.39, 7.29, 3.03], [4.29, 5.06, 1.76], [7.58, 4.26, 4.39], [2.79, 1.26, 3.16], [2.85, 6.4, 9.64], [0.62, 0.01, 1.43], [8.17, 2.44, 0.11], [3.6, 0.01, 7.67], [6.61, 1.19, 1.88], [5.1, 4.68, 7.26], [7.45, 2.3, 8.2], [3.54, 2.34, 6.8], [2.55, 4.0, 0.26], [5.96, 6.39, 0.42], [9.54, 9.05, 9.77], [2.81, 4.29, 8.21], [3.62, 7.54, 1.52], [2.01, 10.14, 5.75], [8.79, 0.73, 3.48], [6.18, 3.67, 0.87], [3.1, 10.14, 1.09], [8.28, 5.0, 0.74], [9.01, 7.92, 7.21], [5.22, 2.72, 3.17]], "Nb": [[1.67, 7.13, 5.85], [2.88, 8.74, 3.69]], "Si": [[3.89, 8.61, 9.74], [0.76, 7.57, 8.66], [0.77, 10.34, 3.75], [6.98, 8.1, 9.2], [1.48, 1.26, 7.51], [4.59, 4.65, 9.76], [8.62, 6.89, 3.27], [8.64, 0.19, 7.69], [3.12, 6.13, 3.74], [0.92, 3.18, 9.1], [5.42, 8.91, 4.81], [9.71, 3.32, 5.12], [1.76, 5.72, 1.56]]}}, "density": {"method": "The volume that VASP's r²SCAN gave after the learned potential's quench.", "known_error": "Against 31 measured amorphous metals it was 3% high on average, and its root-mean-square error in a change was 9%.", "g_per_cm3": 7.1}}